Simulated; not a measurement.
{"formula": "BaPd2InGa", "space_group": "P4/nmm", "property": "Bader charges", "method": {"name": "r²SCAN, with Bader's analysis of the density", "program": "our DFT code", "known_error": "In our tests on over 100 crystals, our DFT code's and VASP's mean charges of an element differed by 0.01 e in the median, and by about 0.3 e at most, in perchlorates, where our DFT code's match a calculation with all the electrons."}, "notes": ["Sites are numbered by element in the order of the structure's list, and are given only where an element's atoms differ by 0.05 e or more.", "A Bader charge is not an oxidation state: in a salt it's usually smaller, and in an alloy it also counts how the atoms share the space.", "Our own script averages the atoms' charges, and gives any maximum of the density on a bond between two like atoms of a non-metal or metalloid to those atoms.", "Electrons between the atoms, as in an electride, count as an atom's unless the density has a maximum there."], "structure": {"origin_choice": 2, "cell": {"a": 4.595, "c": 10.77}, "sites": [["Ba", "2c", 0.25, 0.25, 0.2337], ["Pd", "2a", 0.75, 0.25, 0], ["Pd", "2c", 0.25, 0.25, 0.6484], ["In", "2b", 0.75, 0.25, 0.5], ["Ga", "2c", 0.25, 0.25, 0.8925]], "relaxed_in": "r²SCAN", "starting_structure": "a calculated one from the Open Quantum Materials Database"}, "values": {"mean_charges_e": {"Ba": 1.27, "Pd": -0.84, "In": 0.22, "Ga": 0.2}, "charges_of_unlike_sites_e": {"Pd1": -0.72, "Pd2": -0.97}, "mean_basin_volumes_Å3": {"Ba": 25.6, "Pd": 24.0, "In": 22.8, "Ga": 17.4}}, "ground_state": {"method": "r²SCAN", "program": "our DFT code", "energy_above_hull_meV_per_atom": 31, "magnetic_order": "none"}, "run_times": {"this_property": ["Our DFT code, r²SCAN single point with Bader charges (10 atoms, 384 k-points): 33 s on 4 vCPUs (AMD EPYC)."]}}